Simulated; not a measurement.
{"formula": "Tl2IrBr2F4", "space_group": "C2/m", "property": "band gap", "method": {"name": "HSE06, without phonons or spin–orbit coupling", "program": "The DFT code (and the DFT code for the ground state's spin–orbit coupling)", "known_error": "In our one test on a magnet of a 4d or 5d metal HSE06's gap was about 2 eV wider than the measured one, and in 44 magnetic insulators of 3d metals it missed by 0.7 eV on average."}, "notes": ["The least direct gap is taken within one spin.", "Spin–orbit coupling, which is left out, may narrow this gap.", "In our tests on 202 insulators with thallium, it took 0.15 eV off the gap in the median, and up to 1.0.", "HSE06's band edges were sought on its k-mesh, at points where the ground state's bands lie at or near their edges, and where its own levels pointed to a narrower gap. So a place that symmetry doesn't fix is usually taken from those bands, and is only rough.", "An atomic sphere holds only a third to three quarters of a 4d or 5d ion's spin.", "Coordinates of k are in the reciprocal axes of the conventional cell.", "The remaining notes are on the crystal's structure and ground state.", "The magnetic orders were compared without spin–orbit coupling, which is strong on Ir, and can change which is lowest.", "r²SCAN+rVV10 can choose the wrong magnetic order, or give one to a crystal that really has none."], "caution": "The crystal's structure or ground state is in some doubt; see the notes after the results.", "values": {"band_gap_eV": 1.55, "gap_type": "indirect", "valence_top_at": "near k = (0, 0.6, 0)", "conduction_bottom_at": "zone-boundary point k = (1, 0, −0.5)", "least_direct_gap_eV": 1.67, "least_direct_gap_at": "near k = (0, 0.6, 0)", "band_gap_with_spin_orbit_eV": null, "sizes_of_the_largest_moments_within_atomic_spheres_μB": {"Ir": 0.54}}, "structure": {"cell": {"a": 11.644, "b": 6.371, "c": 5.015, "beta": 91.93}, "sites": [["Tl", "4i", 0.3707, 0, 0.2901], ["Ir", "2a", 0, 0, 0], ["Br", "4i", 0.1878, 0, 0.78], ["F", "8j", 0.0589, 0.2229, 0.2291]], "relaxed_in": "r²SCAN+rVV10", "starting_structure": "a calculated one from the Alexandria database"}, "ground_state": {"method": "r²SCAN+rVV10", "program": "The DFT code, and the DFT code for spin–orbit coupling, in r²SCAN's locally collinear form", "energy_above_hull_meV_per_atom": 44, "band_gap_eV": 0.45, "band_gap_with_spin_orbit_eV": 0.48, "magnetic_order": "ferromagnetic", "kind_of_order_is_decided_in_this_method": false}, "notes_on_the_results": {"notes": ["Both edges belong to the minority spin.", "HSE06 with spin–orbit coupling isn't set up here for magnets. The change that the coupling makes in r²SCAN+rVV10 would leave a gap of 1.55 eV, but what it does to this partly filled shell there needn't hold in HSE06.", "The remaining notes are on the crystal's structure and ground state.", "The magnetic order is undecided, since the lowest states are too close to rank with confidence.", "The gap depends on the order: in r²SCAN+rVV10 and on the same k-points, another state, with opposed spins and no net moment, has a gap that is 0.10 eV wider.", "Spin–orbit coupling takes the ground state's largest spin moment from 0.51 to 0.34 μB.", "The two runs' gaps are 0.48 eV with the coupling and 0.48 eV without it. The gap with the coupling is given as it stands, so its difference from the ground state's own gap includes the change of PAW data. The spins' common axis was held where it started, and another may be lower in energy.", "With spin–orbit coupling, Ir's spin density can point many ways within each atom, and r²SCAN has no unique form for that. The run with it takes the locally collinear form, which follows the spin's direction at each point. The gap and Ir's spin can depend strongly on that choice, and on the code. The projected form, which is the DFT code's default and takes only the spin along one axis, tends to give narrower gaps, and the multicollinear form wider ones. None is known to be the most accurate."]}, "run_times": {"this_property": ["HSE06 single point with band energies (9 atoms, 48 k-points, bands at 6 k-points, spin-polarised): 50 s on 16 vCPUs (Intel Xeon)."]}}